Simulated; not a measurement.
{"formula": "ZrCo4Pd", "space_group": "F-43m", "property": "magnetic ground state among collinear orders", "method": {"name": "r²SCAN", "program": "dft", "known_error": "On metals of V to Ni other than oxides and halides in our tests, it told rightly whether a magnet has a net moment or is an antiferromagnet in 82 of 96, made strong magnets' net moments 14% too large on average, and gave moments to 13 of 22 that have no magnetic order. Its competing phases and elements may have used any of our builds. Put on one zero, their energies agreed within 0.13 meV per atom in nine of ten, but about one magnetic run in fifty ended in another state."}, "notes": ["The moments are spins alone, and a site's is that within a sphere whose radius is about 0.4 of its atom's shortest bond.", "Moments that are too large can reverse the polarisation's sign, as they do in iron.", "r²SCAN puts the magnetic metals Cr, Fe and Co too low in energy beside many of their compounds, so one that has been made can seem unstable, most of all where that element is among its competing phases.", "In our tests r²SCAN made most magnetic metals' net moments too large, a few by over half. A weak moment can be several times too large, and even a large one may not be real."], "caution": "Some of these results are doubtful; see the notes after them.", "values": {"magnetic_order": "ferromagnetic", "kind_of_order_is_decided_in_this_method": true, "net_moment_μB_per_formula_unit": 6.3, "magnetisation_T": 0.93, "site_moments_μB": {"Zr": -0.41, "Co": 1.84, "Pd": 0.1}, "spin_polarisation_at_fermi_level_percent": -66, "list_of_orders": [{"order": "parallel spins", "energy_meV_per_magnetic_atom": 0}, {"order": "spins opposed in 1/4 of the Co–Co pairs at 2.41 Å and half at 4.17 Å", "energy_meV_per_magnetic_atom": 117}, {"order": "spins opposed in 1/3 of the Co–Co pairs at 2.41 Å and 2/3 at 4.17 Å", "energy_meV_per_magnetic_atom": 131}, {"order": "spins opposed in 2/3 of the Co–Co pairs at 2.41 Å and 1/3 at 4.17 Å", "energy_meV_per_magnetic_atom": 261}]}, "structure": {"cell": {"a": 6.803}, "sites": [["Zr", "4a", 0, 0, 0], ["Co", "16e", 0.6252, 0.6252, 0.6252], ["Pd", "4c", 0.25, 0.25, 0.25]], "relaxed_in": "r²SCAN", "starting_structure": "a calculated one from the Alexandria database"}, "ground_state": {"method": "r²SCAN", "program": "dft", "energy_above_hull_meV_per_atom": 64}, "notes_on_the_results": {"notes": ["By their coarse meshes of k-points, the list's energies can be several meV off.", "The polarisation is averaged over about 0.1 eV, and is negative since it favours the minority spin.", "The opposed moments on Zr are too small to count in the order's name, and over 0.5 μB they would make it ferrimagnetic.", "This is the lowest state found from nine collinear starts. The list's distances and energies, per Co, are from rougher runs with fewer k-points, on the structure relaxed from parallel spins. With the two compared states relaxed and with the full k-points, the best other state lies 99 meV per Co higher. The list leaves out further states, from +142 up."]}}